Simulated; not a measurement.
{"formula": "Sc3Ni2Si4", "space_group": "Pnma", "property": "surface energy and work function", "of": {"face": "(0 0 1)", "terminations": ["Si (out of NiSi), with Sc at 0.56 Å, Ni at 1.21 Å, Sc at 1.40 Å, Sc at 1.82 Å, Si at 2.01 Å, Si at 2.40 Å, Si at 2.77 Å, Si at 3.15 Å, Sc at 3.34 Å, Sc at 3.77 Å, Ni at 3.96 Å, Sc at 4.61 Å, Si at 4.81 Å, NiSi at 5.20 Å, NiSi at 5.92 Å, Si at 6.31 Å, Sc at 6.51 Å, Ni at 7.16 Å, Sc at 7.35 Å, Sc at 7.78 Å, Si at 7.97 Å, Si at 8.35 Å, Si at 8.73 Å, Si at 9.11 Å, Sc at 9.30 Å, Sc at 9.73 Å, Ni at 9.91 Å, Sc at 10.56 Å, Si at 10.77 Å, NiSi at 11.15 Å and Ni (out of NiSi) at 11.84 Å beneath it as cut", "Si, with Ni (out of NiSi) at 0.42 Å and NiSi at 1.11 Å beneath it as cut"]}, "method": {"name": "r²SCAN on a slab", "program": "dft", "known_error": "In our r²SCAN tests, work functions were 0.2 eV too low on average and up to 0.7 (37 faces of 16 crystals), and five elements' mean surface energies within 21% of measurement; compounds' are untested."}, "notes": ["The slab has no spin, so any moment that Ni would take up at the face is left out.", "The surface stress is rough: in our test on one face of a metal, it went from 0.8 to 1.9 N/m with the mesh and the thickness.", "The cut isn't flat, but goes round some atoms.", "The cut breaks 21.6 Sc–Si (2.81 to 3.15 Å), 17.3 Sc–Ni (2.84 to 3.27 Å), 8.7 Sc–Sc (3.44 Å), 6.5 Ni–Si (2.30 to 2.34 Å) and 6.5 Si–Si (2.42 to 2.51 Å) bonds per nm², for the two new faces together.", "The slab's two sides differ, so its energy and stress are their means, and any pair of numbers is in the order of the terminations.", "The slab is bare and stoichiometric. A learned potential (PET-OMat) chose its cut and starting positions, from which r²SCAN relaxed it, with its middle held. A reconstruction may have been missed, and no other thickness was tried."], "values": {"mean_surface_energy_J_per_m2": 1.88, "work_function_eV": [3.48, 4.59], "mean_tensile_surface_stress_averaged_over_directions_N_per_m": -0.4, "outer_atoms_move_out_from_slab_middle_A": [{"Si": -0.25}, {"Si": -0.08}]}, "structure": {"cell": {"a": 11.653, "b": 3.965, "c": 11.911}, "sites": [["Sc", "4c", 0.0187, 0.25, 0.1862], ["Sc", "4c", 0.2466, 0.25, 0.3497], ["Sc", "4c", 0.305, 0.25, 0.0799], ["Ni", "4c", 0.4111, 0.25, 0.5274], ["Ni", "4c", 0.4522, 0.25, 0.8654], ["Si", "4c", 0.0568, 0.25, 0.4668], ["Si", "4c", 0.1083, 0.25, 0.9371], ["Si", "4c", 0.1236, 0.25, 0.7343], ["Si", "4c", 0.3275, 0.25, 0.702]], "relaxed_in": "r²SCAN", "starting_structure": "a calculated one from the Materials Project", "slab": {"atoms": 36, "thickness_A": 11.9, "surface_cell": {"a": 3.97, "b": 11.65, "gamma": 90.0}}}, "ground_state": {"method": "r²SCAN", "program": "dft", "energy_above_hull_meV_per_atom": 0, "magnetic_order": "none"}, "notes_on_the_results": {"notes": ["Another cut of this face gives 1.99 J/m², as the mean of its two sides."]}, "run_times": {"this_property": ["The learned potential PET-OMat, first guess at the structure, which DFT may not use (36 atoms): 9 s on 4 vCPUs (AMD EPYC).", "The learned potential PET-OMat, screening and relaxations of candidate slabs, 4 runs: from 65 s (at most 112 atoms, 1 face) to 3.5 min (at most 112 atoms, 11 faces) on 16 vCPUs (Intel Xeon), summing to 8.0 min.", "r²SCAN relaxation in a fixed cell, 4 runs (cell with vacuum, 5 steps): from 36 s (36 atoms, 40 k-points) to 3.2 min (72 atoms, 30 k-points) on 16 vCPUs, summing to 6.9 min.", "r²SCAN single point, 7 runs: from 28 s (36 atoms, 420 k-points) to 3.3 min (72 atoms, 56 k-points, cell with vacuum) on 16 vCPUs, summing to 11 min.", "Together these used 6.9 vCPU-hours.", "These runs were for 4 cuts of its faces together."]}}